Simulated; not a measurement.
{"conductor": "Re (hcp)", "boundary": "(11-23)[1-100] symmetric tilt boundary", "disorientation_deg": 86, "series": ["The resistance of grain boundaries in Re (hcp): symmetric tilt about [1-100]", "The resistance of grain boundaries in Re (hcp): twins by 180° about the boundary's normal", "The resistance of the (11-23)[1-100] symmetric tilt boundary in hcp conductors"], "method": "Landauer transmission at zero bias between two semi-infinite perfect crystals, from plane-wave PAW DFT in our DFT code, in r²SCAN, PBEsol, LAK (the meta-GGA of Lebeda, Aschebrock and Kümmel) and PBEsol+SOC (with spin–orbit coupling), all on one structure. The junction's potential comes from a slab of 96 atoms, with about 15 Å or more of each crystal, k-points that span 38 Å or more, a Gaussian smearing of 0.1 eV and no search for lower electronic states. Each crystal's potential comes from a bulk run of its own. The plane waves fade out smoothly around 420 eV in r²SCAN, 330 eV in PBEsol, 570 eV in LAK and 330 eV in PBEsol+SOC. The conductance per area, G, is averaged over the electrons' energies at 300 K, with the atoms at rest, and is summed over 914 inequivalent k-points in r²SCAN, which the program refined. With G₁ and G₂ the perfect crystals' ballistic conductances, the specific resistance is 1/G − (1/G₁ + 1/G₂)/2, a formula that takes the arriving electrons' directions to be randomised. 1 fΩ m² is 10⁻¹⁵ Ω m². In r²SCAN, PBEsol, LAK and PBEsol+SOC we left out the program's second self-consistent run, at 300 K and on refined k-points.", "structure_found_by": "The clean boundary is flat, ordered and at 0 K. 1,103 trials on interatomic potentials, ranked by the learned potential PET-MAD, proposed its forms. r²SCAN relaxed the best in a periodic bicrystal, whose boundaries are about 12 Å apart, and this is the lowest that ended soundly, or the simplest that ties with it. It was then set between two perfect crystals at r²SCAN's lattice, which were held at the offset of that bicrystal's grains, and r²SCAN relaxed the 18 Å between them again, in a slab with about 7 Å or more of each.", "tests": "On 15 ordered grain boundaries in 11 conductors, 25 Å of each crystal in the slab changed the resistance by at most 0.5%. Relaxing a region about 10 Å thicker around each of those boundaries changed its resistance by at most 2%. As a second code, SIESTA with TBtrans repeated 200 of our smaller ordered boundaries in PBEsol, on the same structures and by the same formula. Of those, 95 had a guest, and 183 were drawn at random. It gave no result on 2 more. Our DFT code's whole resistance differed from SIESTA's by a median 1.3%, and by at most 20%.", "lab_check": "This method missed its lab check. As a share of what measured polycrystals show for each boundary crossed, which is itself uncertain by up to twofold, the median resistance of clean coincidence boundaries was about 90% in Al, 20% in Cu and 20% in Ni. Against less certain measurements it was about 50% in Au and 80% in Mo. Aluminium's coherent twin resisted 9 times as much as in its one measurement, in each of two programs. Earlier studies by this method missed too, as real boundaries in bulk metals resisted more than the calculated ones.", "results": {"r²SCAN": {"specific_resistance_fOhm_m2": 0.869, "conductance_per_fOhm_m2": 0.6095, "perfect_crystal's_ballistic_conductance_per_fOhm_m2": 1.29, "percent_of_channels_reflected": 52.9, "program's_estimate_of_the_k_sum's_error_in_the_conductance_percent": 0.8}, "PBEsol": {"specific_resistance_fOhm_m2": 0.836, "conductance_per_fOhm_m2": 0.6293, "perfect_crystal's_ballistic_conductance_per_fOhm_m2": 1.33, "percent_of_channels_reflected": 52.6, "program's_estimate_of_the_k_sum's_error_in_the_conductance_percent": 0.8}, "LAK": {"specific_resistance_fOhm_m2": 0.964, "conductance_per_fOhm_m2": 0.56, "perfect_crystal's_ballistic_conductance_per_fOhm_m2": 1.22, "percent_of_channels_reflected": 54.0, "program's_estimate_of_the_k_sum's_error_in_the_conductance_percent": 0.8}, "PBEsol+SOC": {"specific_resistance_fOhm_m2": 1.21, "conductance_per_fOhm_m2": 0.4513, "perfect_crystal's_ballistic_conductance_per_fOhm_m2": 0.99, "percent_of_channels_reflected": 54.4, "program's_estimate_of_the_k_sum's_error_in_the_conductance_percent": 0.8}}, "range_across_methods_as_percent_of_their_mean": 38.2, "resistivity_that_one_such_boundary_across_a_line_every_10_nm_would_add_uOhm_cm": {"r²SCAN": 8.69, "PBEsol": 8.36, "LAK": 9.64, "PBEsol+SOC": 12.1}, "copper_calculated_likewise": {"boundary": "Σ5 (210)[001] symmetric tilt boundary", "specific_resistance_fOhm_m2": {"r²SCAN": 0.142, "PBEsol": 0.14, "LAK": 0.146}, "this_boundary's_over_that": {"r²SCAN": 6.1, "PBEsol": 6.0, "LAK": 6.6}}, "the_boundary": {"about": "In r²SCAN, for the clean boundary in the periodic bicrystal. A bond joins atoms within 3.32 Å. An atom is disturbed if its neighbours lie, as a root mean square, over a tenth of the shortest bond from their places in either grain.", "lattice_constants_A": [2.758, 2.758, 4.462], "energy_J_m2": 1.494, "excess_volume_A3_per_A2": 0.23, "repeat's_area_A2": 29.1, "the_boundary's_plane_is": "a glide plane", "disturbed_atoms_per_nm2": 27.5, "net_bonds_missing_per_nm2": 10.3, "shortest_distances_A": {"bicrystal": {"Re–Re": 2.51}, "bulk": {"Re–Re": 2.74}}}, "its_electrons": {"method": "r²SCAN", "percent_reflected_at_0.15_eV_below_the_Fermi_level_at_it_and_0.15_eV_above": [54, 53, 52], "least_and_most_Bader_charge_e": {"between_the_crystals": {"Re": [-0.04, 0.04]}, "in_the_lower_crystal": {"Re": 0.0}}}, "structure": {"repeat_in_the_plane_A": [[4.7775, 0.0, 0.0], [-2.3887, 6.085, 0.0]], "lower_crystal": {"fills_the_heights_below_A": 3.15, "vectors_A": [[4.7775, 0.0, 0.0], [2.3887, 6.085, 0.0], [2.3887, 0.9377, 1.0113]], "atoms_A": [["Re", 2.19, 5.851, 5.931], ["Re", 3.782, 7.486, 4.414]]}, "atoms_between_A": [["Re", 3.787, 0.463, 3.412], ["Re", 2.188, 3.978, 3.907], ["Re", 1.4, 1.404, 4.422], ["Re", -0.205, 4.914, 4.913], ["Re", 3.791, 2.339, 5.427], ["Re", 2.187, 5.858, 5.926], ["Re", 1.4, 3.287, 6.432], ["Re", 2.187, 0.705, 6.94], ["Re", -0.987, 4.219, 7.457], ["Re", -0.192, 1.652, 7.955], ["Re", 1.381, 5.154, 8.464], ["Re", 2.215, 2.585, 8.926], ["Re", 1.393, 0.024, 9.483], ["Re", -0.219, 3.585, 10.04], ["Re", 3.767, 0.946, 10.438], ["Re", 2.252, 4.444, 10.928], ["Re", 1.278, 1.938, 11.37], ["Re", -0.04, 5.49, 12.105], ["Re", 3.543, 2.447, 12.631], ["Re", 2.472, 4.98, 13.367], ["Re", 1.058, 1.401, 13.809], ["Re", 0.184, 3.989, 14.299], ["Re", 3.364, 0.543, 14.697], ["Re", 2.588, 3.067, 15.254], ["Re", -1.368, 5.627, 15.811], ["Re", 0.187, 2.111, 16.273], ["Re", 1.002, 4.695, 16.782], ["Re", 2.596, 1.176, 17.28], ["Re", -1.396, 3.748, 17.797], ["Re", 0.206, 0.244, 18.305], ["Re", 0.993, 2.816, 18.811], ["Re", 0.208, 5.382, 19.31], ["Re", 3.378, 1.871, 19.824], ["Re", 2.595, 4.446, 20.315], ["Re", 0.994, 0.935, 20.83], ["Re", 0.204, 3.505, 21.325]], "upper_crystal": {"fills_the_heights_above_A": 21.587, "vectors_A": [[-4.7775, 0.0, 0.0], [-2.3887, -6.085, 0.0], [-2.3887, -0.9377, 1.0113]], "atoms_A": [["Re", 0.199, 0.234, 18.3], ["Re", -1.393, -1.401, 16.783]]}}, "run_times": ["r²SCAN relaxation between two leads, in our DFT code (64 atoms): 14 s on one H100.", "r²SCAN transmission in our DFT code (96 atoms): 86 s on one H100.", "PBEsol transmission in our DFT code (96 atoms): 91 s on one H100.", "LAK transmission in our DFT code (96 atoms): 119 s on one H100.", "PBEsol+SOC transmission in our DFT code (96 atoms): 449 s on one H100."]}